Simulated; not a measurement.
{"step": "CO* → C* + O*", "face": "IrAl(110)", "about": "Part of a network of reactions for the thermal atomic layer deposition of IrAl on itself. The slab was cut from the crystal at rev-vdW-DF2's lattice (a = 3.006 Å), and is 6.5 Å thick, with its lowest 50% of atoms held and Al and Ir outermost. In rev-vdW-DF2 it had the lowest surface energy, by only 1 to 3%, of 8 endings of 5 low-index faces that aren't polar, each in its smallest cell, at chemical potentials midway between those of the film's equilibria with its two neighbouring solids. In rev-vdW-DF2's tests of this slab with Cl, CO and an adatom, a finer k-mesh than the energies' moved an energy of adsorption by up to 0.04 eV (2.2%), a wider cell (where the site was the same) by 0.02 eV (1.0%), and more held layers by 0.08 eV (4.1%), where the percentages are of those energies' mean size.", "method": "Plane-wave PAW DFT in our DFT code. rev-vdW-DF2 made the structures and vibrations, from starts that learned potentials proposed, and r²SCAN+rVV10, optB88-vdW and RPBE are single points on those structures. optB88-vdW is close kin to rev-vdW-DF2, so their agreement shows little, and RPBE has no dispersion, so it binds large fragments too weakly. A star marks what is adsorbed. Each fragment is alone in its cell on a clean face, where a film that grows is crowded and rough. Energies are electronic, with no zero-point energy unless they say so. The slab is Al32Ir32, with its lowest 32 atoms held, in a cell of 1.02 nm² by 22.5 Å, with a dipole correction. Its k-mesh is 2×2 shifted for structures and 3×3 for energies, which are extrapolated from a Gaussian smearing of 0.2 eV. Each energy had a search for lower electronic states. rev-vdW-DF2's also tested for a magnet, and the other methods have spin only where it found one. Wavenumbers are with the slab held still, so by the reduced mass the stretch of a bond to one of its atoms is too low, by up to about half where that atom is much the lighter. Reactants and products are each at their lowest found, and apart, from runs that aren't among those timed here. Free molecules and solids were relaxed in rev-vdW-DF2 too, in cells and meshes of their own, and each method has one cutoff for them and the slab. Atoms count as bonded within 1.22 times the sum of their covalent radii plus 0.1 Å, and hollows of different stacking aren't told apart.", "search": "The learned potential PET-MAD began 18 scans and 40 guesses with the bonds half made, and refined the lowest, which it also tried at 24 other places. Another learned potential climbed from 32 copies of the lowest tops. DFT tried 2 of the lowest paths, and a lower one may exist. Moves between sites and conformers are taken to be faster than the step. One calculator jumped between all these structures, which is the likely cause of any warning on its trajectory's energy.", "known_errors": ["Against 15 barriers of small molecules on Ru, Rh, Ir and NiAl, derived from measurements (three are those of functionals that match molecular beams, one of them RPBE), the mean absolute error was 0.41 eV (46% of the mean size) in rev-vdW-DF2, 0.50 (55%) in r²SCAN+rVV10, 0.35 (39%) in optB88-vdW and 0.16 (18%) in RPBE. On average rev-vdW-DF2 put the 7 from the gas 0.56 eV (77%) too low, the 5 splittings on the surface 0.29 eV (31%) too low and the 3 recombinations 0.28 eV (22%) too high. In rev-vdW-DF2, 29 differences between them of over 0.2 eV (0.87 on average) were 58% off, and 86% had the right sign. So rev-vdW-DF2 missed our pass mark (0.2 eV and 25%, with differences under 50% off and 85% right in sign). RPBE met it. Trends between faces are barely tested. No measured case had a halogen, a precursor or a large ligand, or was on Mo or a silicide.", "A random 162 steps were searched again on PET-MAD alone, about three times as hard and from another seed. In rev-vdW-DF2 its top was over 0.1 eV lower (about 14% of a typical barrier) in 24, and that much higher in 11. Only 10 of the lower ones were converged saddles that lead to the products, and those were at most 0.5 eV lower.", "As a test of the program alone, VASP made r²SCAN+rVV10 single points on the same structures for 1099 steps of smaller fragments without spin. Its barriers differed from our DFT code's by a mean 0.004 eV (0.6% of their mean size), and by at most 0.03."], "outcome": "The top is a saddle that was converged on DFT's forces, with a negative curvature along its mode. DFT relaxations from its two sides gave the structures before and after it. Those could stop at 0.05 eV/Å, so either may be a shelf and no true minimum.", "top_above_the_reactants_eV": {"rev-vdW-DF2": 2.81, "r²SCAN+rVV10": 3.0, "optB88-vdW": 2.82, "RPBE": 3.19, "range": "0.38 eV, 13% of their mean size (0.19 eV without RPBE)"}, "top_above_the_free_molecule_eV": {"rev-vdW-DF2": 0.62, "r²SCAN+rVV10": 0.58, "optB88-vdW": 0.71, "RPBE": 1.34, "range": "0.76 eV, 94% of their mean size (0.13 eV without RPBE)", "signs": "agree"}, "reaction_energy_eV": {"rev-vdW-DF2": 1.5, "r²SCAN+rVV10": 1.54, "optB88-vdW": 1.4, "RPBE": 2.09, "range": "0.69 eV, 42% of their mean size (0.14 eV without RPBE)", "signs": "agree"}, "rates": {"about": "By transition-state theory, at kT/h over the highest in free energy of the top and the two sides, with no tunnelling, diffusion or count of equivalent paths. Where two fragments meet, a constant is per site, and is to be multiplied by both coverages. The adsorbate's atoms vibrate harmonically on a rigid slab, with imaginary modes and those under 50 cm⁻¹ raised to that, which understates the entropy of what is loosely bound.", "°C": [200, 300, 400], "forward": {"rev-vdW-DF2_zero_point_change_to_the_top_eV": -0.09, "rev-vdW-DF2_prefactor_over_the_top_at_300_°C_per_s": "8.7e+11", "log10_rate_constant_per_s": {"rev-vdW-DF2": [-17.1, -12.0, -8.4], "r²SCAN+rVV10": [-19.1, -13.7, -9.8], "optB88-vdW": [-17.2, -12.1, -8.5], "RPBE": [-21.2, -15.4, -11.3], "range": [4.1, 3.4, 2.9], "range_without_RPBE": [2.0, 1.7, 1.4]}}, "backward": {"rev-vdW-DF2_zero_point_change_to_the_top_eV": -0.04, "rev-vdW-DF2_prefactor_over_the_top_at_300_°C_per_s": "9.3e+12", "log10_rate_constant_per_s": {"rev-vdW-DF2": [-0.6, 1.8, 3.5], "r²SCAN+rVV10": [-2.2, 0.5, 2.4], "optB88-vdW": [-1.8, 0.9, 2.7], "RPBE": [1.6, 3.6, 5.1], "range": [3.8, 3.1, 2.7], "range_without_RPBE": [1.6, 1.3, 1.1]}}, "from_the_gas": {"about": "Of an ideal gas that is trapped at every collision, and then either leaves or takes this step, on 15 sites a nm².", "collisions_per_site_and_s_at_10_Pa": [15000.0, 14000.0, 13000.0], "log10_chance_per_collision": {"rev-vdW-DF2": [-10.5, -9.3, -8.4], "r²SCAN+rVV10": [-10.0, -8.9, -8.1], "optB88-vdW": [-11.4, -10.0, -9.0], "RPBE": [-18.1, -15.6, -13.7], "range": [8.1, 6.7, 5.6], "range_without_RPBE": [1.4, 1.1, 0.9]}}}, "in_rev-vdW-DF2": {"apart": {"CO*": "C to 1 Ir", "C*": "C to 2 Al and 2 Ir", "O*": "O to 2 Al and 1 Ir"}, "along_the_path": {"before": {"eV_against_the_top_on_the_structures_mesh": -2.28, "parting_C1–O2_Å": 1.18, "bonded": "C to 2 Ir"}, "top": {"eV_against_the_top_on_the_structures_mesh": 0.0, "parting_C1–O2_Å": 1.79, "bonded": "C to 1 Al and 2 Ir; O to 2 Al and 1 Ir"}, "after": {"eV_against_the_top_on_the_structures_mesh": -1.02, "parting_C1–O2_Å": 2.86, "bonded": "C to 1 Al and 2 Ir; O to 2 Al and 1 Ir"}}, "at_the_top": {"bonds_to_the_slab_Å": {"C1–Ir(s)": [1.92, 1.97], "C1–Al(s)": [2.49], "O2–Al(s)": [1.84, 2.2], "O2–Ir(s)": [2.27]}, "bader_charge_e": -1.47, "bader_charges_e": {"C1": -0.29, "O2": -1.18}, "work_function_eV": {"clean": 5.22, "with_it": 5.29}, "d_band_centre_of_the_bonded_atoms_when_clean_eV": -1.69, "largest_move_of_a_slab_atom_Å": 0.24, "wavenumbers_cm-1": "472i 219 335 469 513 545", "structure_Å": "C1 0.00 0.00 1.11; O2 0.54 -1.70 1.22; Al(s) 1.88 -1.24 0.04; Ir(s) 0.76 1.25 -0.14; Ir(s) -1.09 -1.00 -0.20; Al(s) 0.00 -3.52 0.10"}}, "notes": ["No barrier was sought between the gas and its adsorbed state."], "run_times": ["a search for a fragment's poses with the learned potential PET-MAD (66 atoms): 96 s on 16 vCPUs (AMD EPYC).", "a search for a step's saddles with the learned potential PET-MAD (66 atoms): 535 s on 16 vCPUs (AMD EPYC).", "rev-vdW-DF2 search for a saddle and its ends in our DFT code, with the learned potential PET-MAD choosing the steps (66 atoms): 298 s on 16 vCPUs (AMD EPYC).", "rev-vdW-DF2 relaxation of a slab in our DFT code (64 atoms): 18 s on 16 vCPUs (AMD EPYC).", "rev-vdW-DF2 single point on a slab in our DFT code, with a search for lower electronic states, 3 runs (64 to 66 atoms): 18 to 217 s each on 16 vCPUs (AMD EPYC, Intel Xeon).", "r²SCAN+rVV10 single point on a slab in our DFT code, with a search for lower electronic states, 2 runs (64 to 66 atoms): 67 to 78 s each on 16 vCPUs (AMD EPYC).", "optB88-vdW single point on a slab in our DFT code, with a search for lower electronic states, 2 runs (64 to 66 atoms): 24 to 27 s each on 16 vCPUs (AMD EPYC).", "RPBE single point on a slab in our DFT code, with a search for lower electronic states, 2 runs (64 to 66 atoms): 18 to 32 s each on 16 vCPUs (AMD EPYC).", "searches for saddles and their ends with a learned potential, and not DFT (66 atoms): 17 s on one shared H100.", "rev-vdW-DF2 force constants of an adsorbate by finite differences in our DFT code (66 atoms): 278 s on 16 vCPUs (Intel Xeon)."]}